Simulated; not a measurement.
{"formula": "Co3Si", "space_group": "Pm-3m", "property": "magnetocrystalline anisotropy and orbital moments", "method": {"name": "r²SCAN with spin–orbit coupling, by second variation with a local stand-in for r²SCAN's exchange–correlation kernel in the spins' response", "program": "dft", "known_error": "We haven't tested its orbital moments against measurements."}, "notes": ["Orbital moments are means over a site's atoms, within atomic spheres, in second variation, and positive where parallel to the atom's spin.", "The finest k-mesh has 864 points, with 38 empty bands and a smearing of 0.1 eV.", "The remaining notes are on the crystal's structure and ground state.", "r²SCAN puts the magnetic metals Cr, Fe and Co too low in energy beside many of their compounds, so one that has been made can seem unstable, most of all where that element is among its competing phases.", "r²SCAN can give a metal moments that are too large, or that the real one lacks, and can choose the wrong order."], "structure": {"cell": {"a": 3.515}, "sites": [["Co", "3c", 0, 0.5, 0.5], ["Si", "1a", 0, 0, 0]], "relaxed_in": "r²SCAN", "starting_structure": "a calculated one from the Alexandria database"}, "values": {"anisotropy_constant_MJ_per_m3": null, "spin_magnetisation_T": 1.17, "orbital_moments_μB": {"spins along a": {"Co": 0.051}}}, "ground_state": {"method": "r²SCAN", "program": "dft", "energy_above_hull_meV_per_atom": 115, "magnetic_order": "ferromagnetic"}, "notes_on_the_results": {"notes": ["Spin–orbit coupling is added to the collinear state by second variation. In r²SCAN the spin moments within atomic spheres are Co 1.54, Si −0.07 μB.", "The crystal and its order are cubic, so to second order in the coupling no direction is favoured. The fourth-order constant that is left isn't calculated. In a metal it is usually some hundredths of a MJ/m³, but can be much more where an atom has a large orbital moment.", "The remaining notes are on the crystal's structure and ground state.", "Another structure of this formula, one built by analogy with a form of Fe₃Si, in space group Fm-3m, lies 115 meV per atom below the crystal."]}, "run_times": {"this_property": ["r²SCAN single point with force-theorem magnetic anisotropy (4 atoms, 864 k-points, spin-polarised): 25 s on 4 vCPUs (Intel Xeon)."]}}